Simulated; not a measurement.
{"formula": "La2Pt2Au", "space_group": "P4/mbm", "property": "electric field gradients and quadrupole couplings", "method": {"name": "r²SCAN", "program": "dft", "known_error": "These runs use's own PAW data, which differ from the ground state's."}, "notes": ["The gradients are for atoms at rest. Vzz is the tensor's principal value of largest size. A coupling is the size of eQVzz/h, for the isotope's tabulated quadrupole moment Q (Stone, IAEA, INDC(NDS)-0833, 2021).", "Spin–orbit coupling is left out, which can move the gradients at and beside Pt and Au. In our tests it moved some heavy elements' by next to nothing, and Bi's in Bi₂Se₃ by over half.", "We haven't compared a gradient at Pt with measurement, so the known error doesn't cover it."], "caution": "Some of these results are doubtful; see the notes after them.", "values": {"sites": {"La": {"Vzz_1e21_V_per_m2": -5.86, "asymmetry": 0.85, "isotope": "139La", "quadrupole_coupling_size_MHz": 29.2, "highest_NQR_line_MHz": 5.78}, "Pt": {"Vzz_1e21_V_per_m2": 24.1, "asymmetry": 0.3}, "Au": {"Vzz_1e21_V_per_m2": 22.1, "asymmetry": 0.0, "Vzz_axis": "along c", "isotope": "197Au", "quadrupole_coupling_size_MHz": 292, "highest_NQR_line_MHz": 146}}}, "structure": {"cell": {"a": 7.863, "c": 3.874}, "sites": [["La", "4g", 0.1747, 0.6747, 0], ["Pt", "4h", 0.3708, 0.8708, 0.5], ["Au", "2b", 0, 0, 0.5]], "relaxed_in": "r²SCAN", "starting_structure": "a calculated one from the Alexandria database"}, "ground_state": {"method": "r²SCAN", "program": "dft", "energy_above_hull_meV_per_atom": 3, "magnetic_order": "none"}, "notes_on_the_results": {"notes": ["By Löwdin's projections in the DFT code, Au's d orbitals hold 9.70 electrons, and dxy + dx²−y² − (dxz + dyz)/2 − dz² is −0.02, with z along the axis of Vzz. These counts move charge from anions to cations, so they compare only between sites with like neighbours, and to about 0.03 electron. A positive imbalance makes Vzz more positive, but uneven p orbitals, which aren't counted, often outweigh it.", "The gradient at Pt is what is left of large parts that cancel.", "The gradient at Au is less sure than the known error says. Those of linear gold(I) were 11 to 38% too small, and those of square-planar gold(III) up to 1.9 mm/s off, most of all where the measured one is near zero.", "At La and Pt, a coarser mesh of k-points may change the gradient by up to a quarter, or by 0.04 × 10²¹ V/m² where it is small.", "Where the asymmetry is near 1, Vzz's sign and axis say little."]}, "run_times": {"this_property": ["r²SCAN single point with electric field gradients (10 atoms, 1,664 k-points): 1.9 min on 4 vCPUs (Intel Xeon).", "r²SCAN single point with electric field gradients on a coarser k-mesh as a check (10 atoms, 792 k-points): 33 s on 4 vCPUs (Intel Xeon).", "r²SCAN single point (10 atoms, 400 k-points): 33 s on 4 vCPUs (AMD EPYC).", "Together these used 12 vCPU-minutes."]}}